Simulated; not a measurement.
{"reaction": "[Pb(SO₄)(H₂O)₃] + H₂O ⇌ [Pb(SO₄)(OH)(H₂O)₃]⁻ + H⁺", "what": "Loss of a proton from Pb(II) with 1 × sulfate, at a net charge of 0", "ligand": {"name": "sulfate", "as_a_neutral_molecule": "H₂SO₄", "SMILES_without_its_movable_protons,_and_with_its_donors_numbered": "[O-:1]S([O-:2])(=[O:3])=[O:4]"}, "about": "An equilibrium in water at 25 °C and infinite dilution, of the sort that decides what wet etches, cleans and polishes dissolve and keep in solution. A complex here has one central atom, and is given in its lowest form found, with whatever number of bound waters that has. Ions and ligands are crossed to fill series, so many of these species would really precipitate, polymerise or react further, or form too slowly to be seen, and none of that is considered.", "series": ["Loss of a proton from M(II) with 1 × sulfate, at a net charge of 0", "Loss of a proton from Pb(II) with 1 × L, at a net charge of 0", "Loss of a proton from Pb(II) with n × sulfate, at a net charge of +2 − 2n", "Loss of a proton from Pb(II) with 1 × sulfate, at a net charge of q"], "method": {"solvent": "There are two models of the water, both inside a continuum. The fuller one gives each solute 12 explicit outer waters, beyond any that are bound to its centre. The other has no outer waters. The continuum has no hydrogen bonds, and hydrates small or highly charged ions too weakly, so without outer waters a reaction that neutralises charge is often too favourable by many powers of ten.", "structures": "The learned potential OrbMol-v2, with a cheap continuum and corrections from DFT, searched the number of bound waters, the donors, the protons' places, the shape and the conformation. The lowest forms were then relaxed in B3LYP-D4 by PySCF, in C-PCM water with SMD's radii, with def2-SVP on H to F, def2-TZVP on heavier atoms (less the main groups' f functions), and diffuse functions on N, chalcogens and halogens. They were ranked by their free energy in ωB97M-V, the main method, less 8 kJ/mol for each bound water, which is our estimate of its gain from outer waters. The lowest was given outer waters, as were any close second and any likely form with one or two more bound waters, which may last only among outer ones. The lowest of those was then taken, by that method and the potential's vibrations, or by DFT's own where those were in doubt. It's used in every method. The model with no outer waters uses the form from which that cluster was begun, which needn't be its own lowest. Except under its clusters, a species is described below as it is with no outer waters.", "outer_waters": "The learned potential searched about 250 arrangements of the outer waters on that form, and B3LYP-D4 relaxed the whole of the likeliest cluster in which the solute keeps its protons and ligands. Its vibrations are from one-sided differences of DFT's forces, less the potential's estimate of their anharmonic error. A solute X has the chemical potential of X(H₂O)₁₂, less that of (H₂O)₁₂ at a twelfth of the liquid's concentration. One minimum so stands for the liquid's many arrangements. Bound waters may come off as it relaxes, which leaves more than 12 outer ones, and those further ones are subtracted at water's own chemical potential. The solute's conformation isn't searched again among the waters, so it may keep an inner hydrogen bond that they would really open. A free ligand, or an ion with only water's ligands, usually has the mean of two or three independent searches. Any CCSD(T) value with outer waters is ωB97M-V's, plus what CCSD(T) changes in the reaction without them, in which each proton is for this counted as H₃O⁺ less H₂O. There is none if a species has another form among the waters.", "free_energies": "All methods share the terms for nuclear motion: a rigid rotor with B3LYP-D4's unscaled harmonic vibrations, from differences of its forces, with Grimme's free-rotor entropy for modes under about 100 cm⁻¹. Small imaginary wavenumbers, which waters' nearly free turns often give, count as real. The terms include the spin's multiplicity and the symmetry number, which for a complex and its clusters is that of its donors on the nearest ideal polyhedron, halved if it's chiral and its ligand isn't. A linear complex has the whole molecule's, if that is larger. Other forms, conformers and orbital degeneracy aren't counted. Solutes are at 1 mol/L, and water is the pure liquid.", "energies": "Final energies are single points by PySCF, in the def2-TZVPD basis with density fitting, in SMD's continuum of water at 25 °C, with SMD18's radii for Br and I and at least 2 Å for each metal. Elements past Kr have def2's scalar-relativistic core potentials, and there is no other relativity, no spin–orbit coupling and no counterpoise correction. The second continuum is C-PCM, with 1.2 times the van der Waals radii (1.32 Å for H, and at least 2.4 Å for metals) and no surface tensions. The values in a vacuum are on the same structures. There most ions with two or more negative charges don't bind their last electrons, which only the basis holds in. CCSD(T) is a composite estimate of its basis limit in a vacuum, with ωB97M-V's solvation energy added: Hartree–Fock in quadruple zeta, MP2's correlation extrapolated from triple and quadruple zeta (both by PySCF), and Psi4's DLPNO-CCSD(T) less its local MP2 in triple zeta, with its normal cut-offs, but for a tight one on pairs and looser ones on triples. The bases are jun-cc-pV(n+d)Z for H, B to F and Al to Cl, cc-pwCVnZ for the d block, and aug-cc-pwCVnZ less its highest diffuse shell for the heavier p block, with core potentials from Cu on. The d block's outer cores and the heavier p block's d shells are correlated, and other cores are frozen. On 14 small reactions of ours, the local approximation was 0.014 eV (0.6% of their mean size) from canonical CCSD(T) on average, and at most 0.04 eV (3%), and bound every complex a little too weakly.", "water": "With outer waters, a water molecule's chemical potential is the step from (H₂O)₁₂ to (H₂O)₁₃, by the means of about 16 searches of each. Without them, it's that of one molecule in the continuum, at 55.34 mol/L.", "protons": "With outer waters, the proton's chemical potential is calculated, as the step from (H₂O)₁₂ to H⁺(H₂O)₁₂. Without them it isn't calculated: its hydration free energy is −1112.5 kJ/mol, which Tissandier and colleagues derived from measurements (as given by Kelly, Cramer and Truhlar, J. Phys. Chem. B 111, 408).", "properties": "Charges, spins and Wiberg's bond orders are of ωB97M-V's orbitals in SMD, in intrinsic atomic orbitals that are built on the free atoms' Hartree–Fock orbitals. The frontier levels are that calculation's too, where the lowest empty one is often a diffuse state, and the dipole is about the centre of mass.", "tests": "Of 464 species that were searched again with twice the starts, 13 came out over 14 kJ/mol lower with outer waters, which is 2.5 powers of ten in a constant, and 13 as much higher. The largest fall was 25 kJ/mol. Of 925 searches of outer waters on ions that had several, 1 ended over 25 kJ/mol above their middle one, or the lower of two. Such a stray is left out, but wouldn't be noticed in a complex with a ligand, which nearly always has only one. In 189 reactions with no outer waters, ωB97M-V/def2-QZVPPD was 2.9 kJ/mol from the main method on average (4.2% of their free energies' mean size). In 189 reactions with no outer waters, ωB97M-V by Psi4 was 0.9 kJ/mol from the main method on average (1.3% of their free energies' mean size).", "runs": "The runs below include those on rival forms, whose warnings needn't apply to the forms that are used."}, "results": [{"model": "with 12 outer waters", "equation": "[Pb(SO₄)(H₂O)₃] + H₂O ⇌ [Pb(SO₄)(OH)(H₂O)₃]⁻ + H⁺", "known_error": "Against 183 pKa values of complexes and oxoacids that were measured, or follow from measured constants, ωB97M-V's values with 12 outer waters were 1.6 powers of ten off on average (26% of their mean size), with a mean error of −0.3. The other methods' average misses were: PBE0-D3(BJ) 2.2, r²SCAN-D4 2.6, CCSD(T) 2.1 (on 81). Between like-charged cases that differ only in the ion or the ligand, the 1548 changes were off by 55% of their measured mean size, and 90% of the 1221 of a power of ten or more had the right sign. Within one oxidation state, the 563 changes were off by 80% of their measured mean size, and 85% of the 362 of a power of ten or more had the right sign. The check of ωB97M-V, whose marks were 2 powers of ten, 50% and 85%, was missed. For the 50 with this case's charges, the mean error was −1.0, with a standard deviation of 2.2. For the 4 with this ion, the mean error was −1.1. Too few have this ligand to give an error for those.", "scatter": "Independent searches of one solute's outer waters scatter by about 6 kJ/mol, which here is a standard deviation of about 1.4 in the value.", "pKa": {"ωB97M-V": 7.8, "PBE0-D3(BJ)": 7.5, "r²SCAN-D4": 6.2}, "agreement": "The 3 methods agree in sign, and span 1.6, or 21% of ωB97M-V's value. They share the structures and the model of the water, whose errors aren't in that spread."}, {"model": "with no outer waters", "equation": "[Pb(SO₄)(H₂O)₃] ⇌ [Pb(SO₄)(OH)(H₂O)]⁻ + H₂O + H⁺", "known_error": "Against 184 pKa values of complexes and oxoacids that were measured, or follow from measured constants, ωB97M-V's values with no outer waters were 3.7 powers of ten off on average (61% of their mean size), with a mean error of −1.6. The other methods' average misses were: PBE0-D3(BJ) 3.7, r²SCAN-D4 3.6, LC-ωPBE-D3(BJ) 3.8, CCSD(T) 4.3 (on 98). Between like-charged cases that differ only in the ion or the ligand, the 1583 changes were off by 91% of their measured mean size, and 87% of the 1256 of a power of ten or more had the right sign. Within one oxidation state, the 564 changes were off by 118% of their measured mean size, and 85% of the 363 of a power of ten or more had the right sign. The check of ωB97M-V, whose marks were 2 powers of ten, 50% and 85%, was missed. For the 51 with this case's charges, the mean error was −1.4, with a standard deviation of 3.9. For the 4 with this ion, the mean error was −1.7. Too few have this ligand to give an error for those.", "pKa": {"ωB97M-V": 7.4, "PBE0-D3(BJ)": 9.6, "r²SCAN-D4": 8.9, "LC-ωPBE-D3(BJ)": 9.4, "CCSD(T)": 7.9}, "agreement": "The 5 methods agree in sign, and span 2.2, or 30% of ωB97M-V's value. They share the structures and the model of the water, whose errors aren't in that spread.", "in_another_continuum": {"ωB97M-V in C-PCM": 6.1}}], "free_energy's_parts_kJ_per_mol": {"ωB97M-V energy in a vacuum": 1382.7, "ωB97M-V SMD solvation": -143.7, "the protons' cited hydration": -1112.5, "B3LYP-D4 nuclear motion, with spin and symmetry": -84.5, "total with no outer waters": 42.0, "ωB97M-V change to the model with outer waters": 2.5, "total with 12 outer waters": 44.5}, "species": [{"species": "[Pb(SO₄)(H₂O)₃]", "spin": "singlet", "coordination_number": 4, "shape": "distorted seesaw", "bonds_to_the_centre": [{"donor": "sulfuryl O of SO₄", "B3LYP-D4_lengths_Å": [2.384], "ωB97M-V_bond_orders": [0.36]}, {"donor": "H₂O", "B3LYP-D4_lengths_Å": [2.499, 2.581, 2.61], "ωB97M-V_bond_orders": [0.28, 0.23, 0.21]}], "ωB97M-V_charges_e": {"Pb": 1.38, "SO₄": -1.58, "H₂O, on average": 0.07}, "most_positive_proton": {"on": "O", "ωB97M-V_charge_e": 0.422, "B3LYP-D4_bond_length_Å": 0.971}, "ωB97M-V_levels_eV": {"highest filled": -10.039, "lowest empty": 0.579}, "ωB97M-V_dipole_D": 21.54, "ωB97M-V_SMD_solvation_energy_kJ_per_mol": -275.8, "CCSD_T1_diagnostic": 0.0154, "B3LYP-D4_zero_point_energy_kJ_per_mol": 239.0, "symmetry_number": 1, "searched": {"relaxations by the learned potential": 660, "constitutions ranked by DFT": 69, "forms that DFT began to relax": 12}, "other_forms": [{"form": "[Pb(SO₄)(H₂O)₄]", "spin": "singlet", "shape": "square pyramidal", "donors": {"sulfuryl O of SO₄": 1, "H₂O": 4}, "free_energy_above_it_with_no_outer_waters_kJ_per_mol": {"ωB97M-V": 9.8, "PBE0-D3(BJ)": 9.9, "r²SCAN-D4": 7.2, "LC-ωPBE-D3(BJ)": 12.7}}, {"form": "[Pb(SO₄)(H₂O)₂]", "spin": "singlet", "shape": "trigonal pyramidal", "donors": {"sulfuryl O of SO₄": 1, "H₂O": 2}, "free_energy_above_it_with_no_outer_waters_kJ_per_mol": {"ωB97M-V": -2.3, "PBE0-D3(BJ)": -5.8, "r²SCAN-D4": 0.4, "LC-ωPBE-D3(BJ)": -7.1}}], "B3LYP-D4_harmonic_wavenumbers_cm⁻¹": "68 90 104 117 128 137 162 180 194 207 217 252 346 353 392 431 436 460 483 530 580 588 599 756 807 864 915 977 1056 1149 1588 1591 1600 3340 3360 3519 3788 3800 3801", "B3LYP-D4_atoms_Å": "Pb 0.000 0.000 0.000; O 2.138 1.620 -2.382; S 2.362 0.147 -2.528; O 2.006 -0.487 -1.193; O 3.758 -0.150 -2.842; O 1.433 -0.398 -3.548; O -0.487 1.781 -1.684; O -0.696 -1.319 -2.107; O 1.701 1.940 0.395; H -1.091 1.466 -2.377; H 0.390 1.908 -2.128; H -1.545 -1.011 -2.461; H -0.013 -1.044 -2.771; H 2.039 2.053 -0.521; H 1.263 2.779 0.612", "forms_compared_with_outer_waters": {"about": "Each is from its own search, and as DFT left it. Their free energies are by ωB97M-V and the learned potential's vibrations, and are unsure by about 10 kJ/mol. ", "forms": [{"form": "[Pb(SO₄)(H₂O)₃]", "spin": "singlet", "shape": "pyramidal, with the ion at the apex", "donors": {"sulfuryl O of SO₄": 1, "H₂O": 3}, "free_energy_kJ_per_mol": 0}, {"form": "[Pb(SO₄)(H₂O)₄]", "spin": "singlet", "shape": "square pyramidal", "donors": {"sulfuryl O of SO₄": 1, "H₂O": 4}, "free_energy_kJ_per_mol": 0}, {"form": "[Pb(SO₄)(H₂O)₅]", "spin": "singlet", "shape": "pentagonal pyramidal", "donors": {"sulfuryl O of SO₄": 1, "H₂O": 5}, "free_energy_kJ_per_mol": 3}]}, "its_clusters_with_outer_waters": [{"hydrogen_bonds_given_to_the_outer_waters": 4, "hydrogen_bonds_taken_from_them": 6, "ωB97M-V_charge_on_them_e": -0.05, "B3LYP-D4_bonds_to_the_centre_Å": {"sulfuryl O of SO₄": [2.443], "H₂O": [2.449, 2.527, 2.604]}, "ωB97M-V_chemical_potential_less_that_with_no_outer_waters_kJ_per_mol": -3.8}], "the_first_cluster's_B3LYP-D4_atoms_Å": "Pb 0.000 0.000 0.000; O 3.212 1.293 -1.779; S 3.059 -0.179 -1.803; O 2.292 -0.611 -0.588; O 4.374 -0.849 -1.798; O 2.272 -0.592 -3.003; O -0.754 1.416 -1.851; O -0.090 -1.627 -2.031; O 1.455 2.034 0.363; H -1.132 0.872 -2.580; H -0.028 1.966 -2.259; H -0.796 -1.259 -2.619; H 0.751 -1.378 -2.484; H 2.192 1.923 -0.274; H 1.030 2.891 0.103; O 1.235 2.921 -2.840; H 1.244 2.979 -3.829; H 2.008 2.372 -2.579; O -0.431 -1.291 -5.874; H -0.854 -1.353 -6.744; H -0.115 -2.214 -5.654; O 4.236 -3.675 -1.984; H 3.643 -4.009 -1.295; H 4.313 -2.712 -1.806; O 0.491 4.391 -0.653; H 0.709 4.027 -1.543; H -0.475 4.477 -0.647; O 3.049 -2.881 -4.398; H 2.733 -2.056 -3.966; H 3.407 -3.388 -3.636; O -1.778 -0.340 -3.735; H -2.722 -0.547 -3.791; H -1.369 -0.657 -4.583; O -0.376 -4.312 -2.630; H -0.307 -3.378 -2.321; H -1.312 -4.542 -2.528; O 1.270 2.927 -5.565; H 1.444 1.950 -5.651; H 0.384 3.061 -5.934; O 0.535 -3.705 -5.197; H 1.468 -3.484 -4.957; H 0.135 -3.985 -4.341; O 5.544 -1.414 -4.306; H 5.241 -1.105 -3.426; H 4.787 -1.958 -4.605; O 1.845 0.289 -5.607; H 2.084 0.078 -4.679; H 1.038 -0.250 -5.771; O 7.548 -3.248 -3.771; H 8.341 -2.924 -4.220; H 6.852 -2.577 -3.975"}, {"species": "[Pb(SO₄)(OH)(H₂O)]⁻", "spin": "singlet", "coordination_number": 3, "shape": "distorted trigonal pyramidal", "bonds_to_the_centre": [{"donor": "sulfuryl O of SO₄", "B3LYP-D4_lengths_Å": [2.388], "ωB97M-V_bond_orders": [0.36]}, {"donor": "OH", "B3LYP-D4_lengths_Å": [2.214], "ωB97M-V_bond_orders": [0.62]}, {"donor": "H₂O", "B3LYP-D4_lengths_Å": [2.531], "ωB97M-V_bond_orders": [0.25]}], "ωB97M-V_charges_e": {"Pb": 1.28, "SO₄": -1.64, "OH": -0.68, "H₂O": 0.04}, "most_positive_proton": {"on": "O", "ωB97M-V_charge_e": 0.416, "B3LYP-D4_bond_length_Å": 0.971}, "ωB97M-V_levels_eV": {"highest filled": -9.717, "lowest empty": 0.763}, "ωB97M-V_dipole_D": 20.87, "ωB97M-V_SMD_solvation_energy_kJ_per_mol": -388.7, "CCSD_T1_diagnostic": 0.0174, "B3LYP-D4_zero_point_energy_kJ_per_mol": 140.9, "symmetry_number": 0.5, "searched": {"relaxations by the learned potential": 220, "constitutions ranked by DFT": 27, "forms that DFT began to relax": 9}, "other_forms": [{"form": "[Pb(SO₄)(OH)]⁻", "spin": "singlet", "shape": "trigonal pyramidal", "donors": {"sulfuryl O of SO₄": 2, "OH": 1}, "free_energy_above_it_with_no_outer_waters_kJ_per_mol": {"ωB97M-V": -5.4, "PBE0-D3(BJ)": -2.3, "r²SCAN-D4": 0.0, "LC-ωPBE-D3(BJ)": -6.7}}, {"form": "[Pb(SO₄)(OH)(H₂O)₂]⁻", "spin": "singlet", "shape": "seesaw", "donors": {"sulfuryl O of SO₄": 1, "H₂O": 2, "OH": 1}, "free_energy_above_it_with_no_outer_waters_kJ_per_mol": {"ωB97M-V": 13.7, "PBE0-D3(BJ)": 14.1, "r²SCAN-D4": 10.9, "LC-ωPBE-D3(BJ)": 16.3}}], "B3LYP-D4_harmonic_wavenumbers_cm⁻¹": "42 94 107 120 149 172 211 237 387 404 432 438 470 529 576 587 601 840 904 926 980 1064 1122 1588 3152 3632 3792", "B3LYP-D4_atoms_Å": "Pb 0.000 0.000 0.000; O 2.163 0.863 0.532; S 2.678 1.214 1.921; O 1.802 2.295 2.462; O 2.583 0.009 2.774; O 4.064 1.683 1.794; O 0.121 -1.273 1.807; O -0.639 1.947 1.485; H -1.238 1.641 2.186; H 0.908 -0.977 2.305; H 0.225 2.158 1.945", "forms_compared_with_outer_waters": {"about": "Each is from its own search, and as DFT left it. Their free energies are by ωB97M-V and the learned potential's vibrations, and are unsure by about 10 kJ/mol. ", "forms": [{"form": "[Pb(SO₄)(OH)(H₂O)₃]⁻", "spin": "singlet", "shape": "square pyramidal", "donors": {"sulfuryl O of SO₄": 1, "OH": 1, "H₂O": 3}, "free_energy_kJ_per_mol": 0}, {"form": "[Pb(SO₄)(OH)(H₂O)₂]⁻", "spin": "singlet", "shape": "seesaw", "donors": {"sulfuryl O of SO₄": 1, "H₂O": 2, "OH": 1}, "free_energy_kJ_per_mol": 2}, {"form": "[Pb(SO₄)(OH)(H₂O)]⁻", "spin": "singlet", "shape": "trigonal pyramidal", "donors": {"sulfuryl O of SO₄": 1, "OH": 1, "H₂O": 1}, "free_energy_kJ_per_mol": 8}]}, "its_clusters_with_outer_waters": [{"its_form_in_this_cluster": {"form": "[Pb(SO₄)(OH)(H₂O)₃]⁻", "spin": "singlet", "shape": "square pyramidal", "donors": {"sulfuryl O of SO₄": 1, "OH": 1, "H₂O": 3}}, "hydrogen_bonds_given_to_the_outer_waters": 5, "hydrogen_bonds_taken_from_them": 10, "ωB97M-V_charge_on_them_e": -0.36, "B3LYP-D4_bonds_to_the_centre_Å": {"sulfuryl O of SO₄": [2.575], "OH": [2.293], "H₂O": [2.617, 2.676, 2.757]}, "ωB97M-V_chemical_potential_less_that_with_no_outer_waters_kJ_per_mol": -17.4}], "the_first_cluster's_B3LYP-D4_atoms_Å": "Pb 0.000 0.000 0.000; O 2.441 0.303 0.764; S 3.013 0.001 2.116; O 2.296 0.849 3.122; O 2.764 -1.435 2.408; O 4.452 0.298 2.129; O -0.018 -1.683 1.558; O -0.154 1.564 2.093; H -0.856 1.172 2.641; H 0.872 -1.722 1.957; H 0.692 1.363 2.562; O 1.472 -1.539 -1.750; H 1.632 -0.788 -2.373; H 0.715 -2.062 -2.093; O -2.596 -0.026 0.650; H -2.513 -0.264 1.598; H -2.870 -0.853 0.180; O 0.228 -4.030 0.332; H 1.199 -3.962 0.211; H 0.032 -3.178 0.826; O 1.935 0.778 -3.156; H 1.138 1.098 -3.605; H 2.085 1.416 -2.412; O 1.912 -2.492 4.861; H 2.297 -2.194 4.010; H 1.331 -1.737 5.096; O 2.923 -3.073 0.067; H 2.906 -2.538 0.888; H 2.521 -2.486 -0.611; O 2.655 3.655 2.670; H 1.998 3.812 1.959; H 2.525 2.713 2.907; O 0.675 3.751 0.621; H 0.067 4.490 0.470; H 0.160 3.070 1.106; O -1.663 -0.665 3.279; H -1.023 -1.161 2.663; H -2.205 -1.337 3.717; O 0.457 -0.079 5.074; H 1.130 0.265 4.451; H -0.327 -0.247 4.506; O 2.525 2.388 -1.010; H 2.662 1.679 -0.343; H 1.836 2.948 -0.594; O -0.806 -3.131 -1.971; H -0.427 -3.575 -1.159; H -0.921 -3.835 -2.627; O 5.152 2.985 1.552; H 4.318 3.375 1.897; H 5.009 2.027 1.700; O -3.167 -2.284 -0.796; H -2.355 -2.573 -1.281; H -3.836 -2.142 -1.482"}], "run_times": ["a search by a learned potential (OrbMol-v2, with a cheap continuum), with single points by B3LYP-D4 in C-PCM water in PySCF (18 atoms): 208 s on 16 vCPUs (AMD EPYC).", "relaxation of the likeliest forms by B3LYP-D4 in C-PCM water, in PySCF, 3 runs (18 to 24 atoms): 703 to 927 s each on 8 vCPUs (AMD EPYC, Intel Xeon).", "a search by a learned potential (OrbMol-v2, with a cheap continuum), with single points and forces by B3LYP-D4 in C-PCM water in PySCF, 3 runs (18 to 24 atoms): 206 to 676 s each on 16 vCPUs (AMD EPYC, Intel Xeon).", "a search by a learned potential (OrbMol-v2, with a cheap continuum), with single points by B3LYP-D4 in C-PCM water in PySCF (3 atoms): 18 s on 8 vCPUs (AMD EPYC).", "relaxation of the likeliest forms by B3LYP-D4 in C-PCM water, in PySCF (3 atoms): 17 s on 4 vCPUs (AMD EPYC).", "vibrations by B3LYP-D4 in C-PCM water, in PySCF, 2 runs (3 to 8 atoms): 5 to 162 s each on 4 vCPUs (AMD EPYC).", "def2-TZVPD single points in PySCF, in four functionals in SMD water, and in ωB97M-V also in C-PCM and a vacuum, 12 runs (3 to 21 atoms): 11 to 767 s each on 4 vCPUs (AMD EPYC).", "vibrations by B3LYP-D4 in C-PCM water, in PySCF, 5 runs (11 to 18 atoms): 114 to 350 s each on 16 vCPUs (AMD EPYC, Intel Xeon).", "a search for forms with more bound waters by a learned potential (OrbMol-v2, with a cheap continuum), with single points by B3LYP-D4 in C-PCM water in PySCF, 2 runs (17 to 24 atoms): 89 to 133 s each on 8 vCPUs (AMD EPYC).", "a search of outer waters by a learned potential (OrbMol-v2, with a cheap continuum), 7 runs (44 to 57 atoms): 592 to 1,100 s each on 32 vCPUs (AMD EPYC, Intel Xeon).", "relaxation with outer waters by B3LYP-D4 in C-PCM water, in PySCF, 7 runs (44 to 57 atoms): 807 to 2,470 s each on 16 vCPUs (AMD EPYC, Intel Xeon).", "def2-TZVPD single points in PySCF, in three functionals in SMD water, 4 runs (44 to 51 atoms): 882 to 1,250 s each on 16 vCPUs (AMD EPYC).", "def2-TZVPD single points in PySCF, in three functionals in SMD water, 3 runs (53 to 57 atoms): 667 to 847 s each on 32 vCPUs (AMD EPYC).", "vibrations with outer waters by B3LYP-D4 in C-PCM water, in PySCF, 4 runs (51 to 53 atoms): 1,641 to 2,533 s each on 32 vCPUs (AMD EPYC, Intel Xeon)."]}